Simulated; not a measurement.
{"formula": "Cu3MnSe4", "space_group": "I-42m", "property": "orbital make-up of the electronic states", "method": {"name": "r²SCAN, with Löwdin's projections of the states", "program": "our DFT code", "known_error": "In our tests on 61 crystals, our DFT code and VASP agreed within 0.05 eV on a centre and 1 point on a share nine times in ten, but another choice of orbitals often changes a share by 10 to 60% of itself, and typically moves a centre by 0.1 eV, or by 0.3 for an early metal's d and 0.7 for a metal's p."}, "notes": ["Our DFT code projects the states on free atoms' orbitals, made orthogonal by Löwdin's method, and our own script averages over energy, so counts and shares are approximate.", "A shell's centre is the mean energy of the middle 80% of its filled states, over all its element's atoms, and its marks are the means around their 10% and 90% points. Its count includes its share of the bonds, so a formally empty shell has one too.", "Energies are from the Fermi level, and states are counted down to −12 eV, or −17 for Se 4p. A shell may have gaps between its marks, so its centre is a mean and needn't be a level. Weight in a distant band can pull a mark far out, and the centre too.", "Densities of states are of both spins, and are converged to about 5%, except beside narrow peaks and in dips. Those at the Fermi level are averaged over about 0.1 eV, so beside a steep edge they take in its tail.", "The rest of the states lies in shells that aren't named, such as most elements' outer s, or in no orbital, as between the atoms. Most metals' empty p shells aren't projected on, so their neighbours' counts and shares take in part of that weight.", "These states are calculated without spin–orbit coupling, which would split Se 4p.", "The remaining notes are on the crystal's structure and ground state.", "Without a U, r²SCAN can turn an insulating sulfide or selenide with moments into a metal, as r²SCAN did GaV₄S₈ in our tests, though most such metals had no gap in HSE06 either.", "r²SCAN can give a metal moments that are too large, or that the real one lacks, and can choose the wrong order."], "structure": {"cell": {"a": 5.515, "c": 11.069}, "sites": [["Cu", "2a", 0, 0, 0], ["Cu", "4d", 0, 0.5, 0.25], ["Mn", "2b", 0, 0, 0.5], ["Se", "8i", 0.2533, 0.2533, 0.3732]], "relaxed_in": "r²SCAN", "starting_structure": "a calculated one from the Open Quantum Materials Database"}, "values": {"filled_shells": {"Cu 3d": {"electrons_per_atom": 9.6, "centre_eV": -2.35, "lower_mark_eV": -3.8, "upper_mark_eV": -0.9}, "Mn 3d": {"electrons_per_atom": 5.4, "centre_eV": -2.81, "lower_mark_eV": -4.2, "upper_mark_eV": -0.9}, "Se 4p": {"electrons_per_atom": 4.8, "centre_eV": -3.09, "lower_mark_eV": -4.9, "upper_mark_eV": -0.5}}, "states_at_the_fermi_level_per_eV_per_atom": 0.68, "mean_states_per_eV_per_atom_in_ranges_from_the_fermi_level": {"−1.5 to 0 eV": 1.03, "−0.3 to 0 eV": 1.04, "0 to 0.3 eV": 0.43, "0 to 1.5 eV": 0.25}, "shares_at_the_fermi_level_percent": {"Se 4p": 54, "Cu 3d": 32, "Mn 3d": 9, "the rest": 4}, "states_at_the_fermi_level_per_eV_per_atom_of_its_element": {"Cu 3d": 0.58, "Mn 3d": 0.5, "Se 4p": 0.74}}, "ground_state": {"method": "r²SCAN", "program": "our DFT code", "energy_above_hull_meV_per_atom": 42, "magnetic_order": "ferrimagnetic"}, "notes_on_the_results": {"notes": ["Within 1.5 eV of the Fermi level the density of states, per eV and atom and averaged over about 0.1 eV, is highest (1.19) at −0.85 eV. It stays above half of that from −2.73 to +0.03 eV, which reaches beyond those 1.5 eV. Within 1.5 eV of the Fermi level it is lowest (0.042) at the upper end of that range.", "The remaining notes are on the crystal's structure and ground state.", "Another structure of this formula, one built by analogy with a form of Cu₃VSe₄, in space group P-43m, lies 10 meV per atom below the crystal."]}, "run_times": {"this_property": ["Our DFT code, r²SCAN single point with density of states (8 atoms, 7×7×7 k-mesh, 13×13×13 k-mesh for the density of states, spin-polarised): 61 s on 16 vCPUs (AMD EPYC)."]}}